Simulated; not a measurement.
{"formula": "Mg3CrI8", "space_group": "C2/m", "property": "magnetic ground state among collinear orders", "method": {"name": "r²SCAN+U+rVV10 (U = 1 eV on Cr)", "program": "dft", "known_error": "On oxides and halides with a U in our tests, it told rightly whether a magnet has a net moment or is an antiferromagnet in 158 of 184, missed measured ordered moments by 0.3 μB on average, and gave an order to 10 of 11 that really have none. Its competing phases and elements may have used any of our builds. Put on one zero, their energies agreed within 0.13 meV per atom in nine of ten, but about one magnetic run in fifty ended in another state."}, "notes": ["The moments are spins alone, and a site's is that within a sphere whose radius is about 0.4 of its atom's shortest bond.", "A label such as I2 counts that element's sites, in the structure's order.", "The values with spin–orbit coupling rest on a further run, with no atom moved and the spins started along c. All the others leave it out.", "In our tests on five chlorides and bromides, the gap in r²SCAN with a U was up to 1.5 eV too narrow."], "caution": "Some of these results are doubtful; see the notes after them.", "structure": {"cell": {"a": 14.23, "b": 8.354, "c": 8.426, "beta": 125.36}, "sites": [["Mg", "2a", 0, 0, 0], ["Mg", "4e", 0.25, 0.25, 0], ["Cr", "2b", 0, 0.5, 0], ["I", "4i", 0.2507, 0, 0.2432], ["I", "4i", 0.261, 0, 0.7637], ["I", "8j", 0.0017, 0.2468, 0.7564]], "relaxed_in": "r²SCAN+U+rVV10 (U = 1 eV on Cr)", "starting_structure": "a calculated one from the Alexandria database"}, "values": {"magnetic_order": "ferromagnetic", "kind_of_order_is_decided_in_this_method": false, "net_moment_μB_per_formula_unit": 4.0, "magnetisation_T": 0.11, "site_moments_μB": {"Cr": 3.73, "I2": -0.04}, "with_spin_orbit": {"sizes_of_spin_moments_μB": {"Cr": 3.74}, "net_spin_moment_μB_per_formula_unit": 4.01}, "without_it_on_the_same_k_points": {"sizes_of_spin_moments_μB": {"Cr": 3.73}, "net_spin_moment_μB_per_formula_unit": 4.0}, "list_of_orders": [{"order": "spins opposed in half of the Cr–Cr pairs at 8.25 Å and half at 8.35 Å", "energy_meV_per_magnetic_atom": -0.1}, {"order": "parallel spins", "energy_meV_per_magnetic_atom": 0}, {"order": "spins opposed in none of the Cr–Cr pairs at 8.25 Å and all at 8.35 Å", "energy_meV_per_magnetic_atom": 0.6}, {"order": "spins opposed in all of the Cr–Cr pairs at 8.25 Å and none at 8.35 Å", "energy_meV_per_magnetic_atom": 1.7}]}, "ground_state": {"method": "r²SCAN+U+rVV10", "program": "dft", "energy_above_hull_meV_per_atom": 10}, "notes_on_the_results": {"notes": ["By their coarse meshes of k-points, the list's energies can be several meV off.", "The magnetic order is undecided, since the lowest states are too close to rank with confidence. One of them has opposed spins and no net moment, and the values are for another.", "No state is clearly lower than this one, of those found from nine collinear starts. The list's distances and energies, per Cr, are from rougher runs with fewer k-points, on the structure relaxed from parallel spins. With the full k-points, and relaxed only where that promised a gain, the best other state lies 0.1 meV per Cr lower. That is so slight that parallel spins are shown by convention. The gap depends on the order: in r²SCAN+U+rVV10 and on the same k-points, another state, with opposed spins and no net moment, has a gap that is 0.50 eV wider. The list leaves out further states, from +3.3 up.", "The electrons with a U may settle in several states, and this is the lowest that a search found in this cell."]}}